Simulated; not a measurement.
{"formula": "CaMg14Hf", "space_group": "P-6m2", "property": "electric field gradients and quadrupole couplings", "method": {"name": "r²SCAN", "program": "dft", "known_error": "In our tests on 74 crystals, 83 quadrupole couplings of various elements lay typically 10% from the measured ones, and within 25% four times in five, though small ones can be far off."}, "notes": ["The gradients are for atoms at rest. Vzz is the tensor's principal value of largest size. A coupling is the size of eQVzz/h, for the isotope's tabulated quadrupole moment Q (Stone, IAEA, INDC(NDS)-0833, 2021). A site's number counts its element's sites in the structure's order.", "Spin–orbit coupling is left out, which can move the gradients at and beside Hf. In our tests it moved some heavy elements' by next to nothing, and Bi's in Bi₂Se₃ by over half."], "caution": "Some of these results are doubtful; see the notes after them.", "structure": {"cell": {"a": 6.498, "c": 10.262}, "sites": [["Ca", "1a", 0, 0, 0], ["Mg", "2h", "1/3", "2/3", 0.247], ["Mg", "3j", 0.5042, 0.4958, 0], ["Mg", "3k", 0.5008, 0.4992, 0.5], ["Mg", "6n", 0.8336, 0.1664, 0.2592], ["Hf", "1b", 0, 0, 0.5]], "relaxed_in": "r²SCAN", "starting_structure": "a calculated one from the Alexandria database"}, "values": {"sites": {"Ca": {"Vzz_1e21_V_per_m2": 1.99, "asymmetry": 0.0, "isotope": "43Ca", "quadrupole_coupling_size_MHz": 1.96, "highest_NQR_line_MHz": 0.42}, "Mg1": {"Vzz_1e21_V_per_m2": -0.17, "asymmetry": 0.0, "Vzz_axis": "along c", "isotope": "25Mg", "quadrupole_coupling_size_MHz": 0.816, "highest_NQR_line_MHz": 0.245}, "Mg2": {"Vzz_1e21_V_per_m2": 0.48, "asymmetry": 1.0, "isotope": "25Mg", "quadrupole_coupling_size_MHz": 2.3, "highest_NQR_line_MHz": 0.609}, "Mg3": {"Vzz_1e21_V_per_m2": -1.66, "asymmetry": 0.22, "Vzz_axis": "at right angles to c (towards a neighbouring Hf)", "isotope": "25Mg", "quadrupole_coupling_size_MHz": 7.96, "highest_NQR_line_MHz": 2.37}, "Mg4": {"Vzz_1e21_V_per_m2": -0.63, "asymmetry": 0.43, "Vzz_axis": "towards a neighbouring Hf", "isotope": "25Mg", "quadrupole_coupling_size_MHz": 3.04, "highest_NQR_line_MHz": 0.881}, "Hf": {"Vzz_1e21_V_per_m2": 6.64, "asymmetry": 0.0, "isotope": "177Hf", "quadrupole_coupling_size_MHz": 541, "highest_NQR_line_MHz": 116}}}, "ground_state": {"method": "r²SCAN", "program": "dft", "energy_above_hull_meV_per_atom": 88, "magnetic_order": "none"}, "notes_on_the_results": {"notes": ["At Ca and Hf, a coarser mesh of k-points may change the gradient by up to a quarter, or by 0.04 × 10²¹ V/m² where it is small.", "Where the asymmetry is near 1, Vzz's sign and axis say little.", "The remaining notes are on the crystal's structure and ground state.", "Learned potentials relaxed some other structures of this formula and put them higher, and DFT didn't calculate them, so one may still be lower."]}, "run_times": {"this_property": ["r²SCAN single point with electric field gradients (16 atoms, 700 k-points): 20 s on 16 vCPUs (Intel Xeon).", "r²SCAN single point with electric field gradients (16 atoms, 320 k-points): 43 s on 4 vCPUs (Intel Xeon).", "Together these used 8.2 vCPU-minutes."]}}